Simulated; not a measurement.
{"step": "SiH2F2* → SiH2F* + F*", "face": "Mo(111)", "about": "Part of a network of reactions for the thermal atomic layer deposition of Mo on itself. The slab was cut from the crystal at rev-vdW-DF2's lattice (a = 3.149 Å), and is 9.7 Å thick, with its lowest 50% of atoms held. In rev-vdW-DF2 its surface energy is 8% above that of the lowest face that was tried, (110). In rev-vdW-DF2's tests of this slab with Cl, CO and an adatom, a finer k-mesh than the energies' moved an energy of adsorption by up to 0.03 eV (1.5%), a wider cell (where the site was the same) by 0.010 eV (0.6%), and more held layers by 0.06 eV (3.7%), where the percentages are of those energies' mean size.", "method": "Plane-wave PAW DFT in our DFT code. rev-vdW-DF2 made the structures and vibrations, from starts that learned potentials proposed, and r²SCAN+rVV10, optB88-vdW and RPBE are single points on those structures. optB88-vdW is close kin to rev-vdW-DF2, so their agreement shows little, and RPBE has no dispersion, so it binds large fragments too weakly. A star marks what is adsorbed. Each fragment is alone in its cell on a clean face, where a film that grows is crowded and rough. Energies are electronic, with no zero-point energy unless they say so. The slab is Mo84, with its lowest 42 atoms held, in a cell of 1.20 nm² by 27.5 Å, with a dipole correction. Its k-mesh is 2×2 shifted for structures and 3×3 shifted for energies, which are extrapolated from a Gaussian smearing of 0.2 eV. Each energy had a search for lower electronic states. rev-vdW-DF2's also tested for a magnet, and the other methods have spin only where it found one. Wavenumbers are with the slab held still, so by the reduced mass the stretch of a bond to one of its atoms is too low, by up to about half where that atom is much the lighter. Reactants and products are each at their lowest found, and apart, from runs that aren't among those timed here. For a metal complex that any cycle doses, a whole silane, H2, O2, O3 and N2O, that is only among the forms in which it lands from the gas. Free molecules and solids were relaxed in rev-vdW-DF2 too, in cells and meshes of their own, and each method has one cutoff for them and the slab. Atoms count as bonded within 1.22 times the sum of their covalent radii plus 0.1 Å, and hollows of different stacking aren't told apart.", "search": "The learned potential PET-MAD began 18 scans and 40 guesses with the bonds half made, and refined the lowest, which it also tried at 24 other places. Another learned potential climbed from 32 copies of the lowest tops. DFT tried 3 of the lowest paths, and a lower one may exist. Moves between sites and conformers are taken to be faster than the step. One calculator jumped between all these structures, which is the likely cause of any warning on its trajectory's energy.", "known_errors": ["Against 15 barriers of small molecules on Ru, Rh, Ir and NiAl, derived from measurements (three are those of functionals that match molecular beams, one of them RPBE), the mean absolute error was 0.41 eV (46% of the mean size) in rev-vdW-DF2, 0.50 (55%) in r²SCAN+rVV10, 0.35 (39%) in optB88-vdW and 0.16 (18%) in RPBE. On average rev-vdW-DF2 put the 7 from the gas 0.56 eV (77%) too low, the 5 splittings on the surface 0.29 eV (31%) too low and the 3 recombinations 0.28 eV (22%) too high. In rev-vdW-DF2, 29 differences between them of over 0.2 eV (0.87 on average) were 58% off, and 86% had the right sign. So rev-vdW-DF2 missed our pass mark (0.2 eV and 25%, with differences under 50% off and 85% right in sign). RPBE met it. Trends between faces are barely tested. No measured case had a halogen, a precursor or a large ligand, or was on Mo or a silicide.", "A random 162 steps were searched again on PET-MAD alone, about three times as hard and from another seed. In rev-vdW-DF2 its top was over 0.1 eV lower (about 14% of a typical barrier) in 24, and that much higher in 11. Only 10 of the lower ones were converged saddles that lead to the products, and those were at most 0.5 eV lower.", "As a test of the program alone, VASP made r²SCAN+rVV10 single points on the same structures for 1099 steps of smaller fragments without spin. Its barriers differed from our DFT code's by a mean 0.004 eV (0.6% of their mean size), and by at most 0.03."], "outcome": "The top is a saddle that was converged on DFT's forces, with a negative curvature along its mode. DFT relaxations from its two sides gave the structures before and after it. Those could stop at 0.05 eV/Å, so either may be a shelf and no true minimum.", "top_above_the_reactants_eV": {"rev-vdW-DF2": 0.13, "r²SCAN+rVV10": 0.21, "optB88-vdW": 0.14, "RPBE": 0.17, "range": "0.08 eV, 49% of their mean size (0.08 eV without RPBE)"}, "top_above_the_free_molecule_eV": {"rev-vdW-DF2": -1.32, "r²SCAN+rVV10": -1.53, "optB88-vdW": -1.26, "RPBE": -0.69, "range": "0.84 eV, 70% of their mean size (0.27 eV without RPBE)", "signs": "agree"}, "reaction_energy_eV": {"rev-vdW-DF2": -1.13, "r²SCAN+rVV10": -1.24, "optB88-vdW": -1.02, "RPBE": -1.14, "range": "0.22 eV, 19% of their mean size (0.22 eV without RPBE)", "signs": "agree"}, "rates": {"about": "By transition-state theory, at kT/h over the highest in free energy of the top and the two sides, with no tunnelling, diffusion or count of equivalent paths. Where two fragments meet, a constant is per site, and is to be multiplied by both coverages. The adsorbate's atoms vibrate harmonically on a rigid slab, with imaginary modes and those under 50 cm⁻¹ raised to that, which understates the entropy of what is loosely bound.", "°C": [200, 300, 400], "forward": {"rev-vdW-DF2_zero_point_change_to_the_top_eV": -0.02, "rev-vdW-DF2_prefactor_over_the_top_at_300_°C_per_s": "4.7e+12", "log10_rate_constant_per_s": {"rev-vdW-DF2": [11.4, 11.7, 11.8], "r²SCAN+rVV10": [10.6, 11.0, 11.3], "optB88-vdW": [11.3, 11.6, 11.8], "RPBE": [11.1, 11.4, 11.6], "range": [0.8, 0.7, 0.5], "range_without_RPBE": [0.8, 0.7, 0.5]}}, "backward": {"rev-vdW-DF2_zero_point_change_to_the_top_eV": -0.02, "rev-vdW-DF2_prefactor_over_the_top_at_300_°C_per_s": "6.1e+12", "log10_rate_constant_per_s": {"rev-vdW-DF2": [-0.5, 1.8, 3.5], "r²SCAN+rVV10": [-2.4, 0.2, 2.1], "optB88-vdW": [0.5, 2.7, 4.2], "RPBE": [-0.9, 1.5, 3.2], "range": [2.9, 2.5, 2.1], "range_without_RPBE": [2.9, 2.5, 2.1]}}, "from_the_gas": {"about": "Of an ideal gas that is trapped at every collision, and then either leaves or takes this step, on 15 sites a nm².", "collisions_per_site_and_s_at_10_Pa": [9800.0, 8900.0, 8200.0], "log10_chance_per_collision": {"rev-vdW-DF2": [0.0, 0.0, 0.0], "r²SCAN+rVV10": [0.0, 0.0, 0.0], "optB88-vdW": [0.0, 0.0, 0.0], "RPBE": [0.0, 0.0, 0.0], "range": [0.0, 0.0, 0.0], "range_without_RPBE": [0.0, 0.0, 0.0]}}}, "in_rev-vdW-DF2": {"apart": {"SiH2F2*": "F to 1 Mo; Si to 3 Mo; H to 1 Mo (×2)", "F*": "F to 1 Mo", "SiH2F*": "F to 1 Mo; Si to 7 Mo; H to 1 Mo (×2)"}, "along_the_path": {"before": {"eV_against_the_top_on_the_structures_mesh": -0.05, "parting_F1–Si2_Å": 1.79, "bonded": "F to 1 Mo; Si to 3 Mo; H to 1 Mo (×2)"}, "top": {"eV_against_the_top_on_the_structures_mesh": 0.0, "parting_F1–Si2_Å": 2.07, "bonded": "F to 1 Mo; Si to 3 Mo; H to 1 Mo (×2)"}, "after": {"eV_against_the_top_on_the_structures_mesh": -0.68, "parting_F1–Si2_Å": 3.72, "bonded": "F to 1 Mo; Si to 3 Mo; H to 1 Mo (×2)"}}, "at_the_top": {"bonds_to_the_slab_Å": {"F1–Mo(s)": [2.08], "Si2–Mo(s)": [2.51, 2.69, 2.89], "H3–Mo(s)": [1.88], "H4–Mo(s)": [1.96]}, "own_bonds_Å": {"F1–Si2": 2.07, "Si2–H3": 1.73, "Si2–H4": 1.62, "Si2–F5": 1.62}, "bader_charge_e": -0.96, "bader_charges_e": {"F1": -0.77, "Si2": 1.8, "H3": -0.53, "H4": -0.61, "F5": -0.84}, "work_function_eV": {"clean": 4.27, "with_it": 4.83}, "d_band_centre_of_the_bonded_atoms_when_clean_eV": -0.12, "largest_move_of_a_slab_atom_Å": 0.12, "wavenumbers_cm-1": "187i 68 93 106 194 231 280 410 488 616 821 1045 1205 1351 1453", "structure_Å": "F1 0.00 0.00 1.89; Si2 -1.00 1.80 1.65; H3 -2.41 2.79 1.51; H4 0.09 2.99 1.85; F5 -1.31 1.60 3.23; Mo(s) 0.14 -1.06 0.11; Mo(s) -0.72 1.30 -0.79; Mo(s) 0.95 3.28 0.11; Mo(s) -3.19 1.84 0.09"}}, "doubts": ["Some of these results are doubtful; see the notes after them."], "notes_on_the_results": {"doubts": ["On PET-MAD the molecule broke as it landed in 65 of 112 tries, so it probably also has a faster way to split than this one."]}, "run_times": ["a search for a fragment's poses with the learned potential PET-MAD (89 atoms): 1,145 s on 16 vCPUs (Intel Xeon).", "a search for a step's saddles with the learned potential PET-MAD (89 atoms): 1,602 s on 16 vCPUs (Intel Xeon).", "rev-vdW-DF2 search for a saddle and its ends in our DFT code, with the learned potential PET-MAD choosing the steps, 2 runs (89 atoms): 1,533 to 2,094 s each on 16 vCPUs (Intel Xeon).", "rev-vdW-DF2 relaxation of a slab in our DFT code (84 atoms): 71 s on 16 vCPUs (Intel Xeon).", "rev-vdW-DF2 single point on a slab in our DFT code, with a search for lower electronic states, 3 runs (84 to 89 atoms): 73 to 595 s each on 16 vCPUs (AMD EPYC, Intel Xeon).", "r²SCAN+rVV10 single point on a slab in our DFT code, with a search for lower electronic states, 2 runs (84 to 89 atoms): 220 to 597 s each on 16 vCPUs (AMD EPYC, Intel Xeon).", "optB88-vdW single point on a slab in our DFT code, with a search for lower electronic states, 2 runs (84 to 89 atoms): 70 to 299 s each on 16 vCPUs (AMD EPYC, Intel Xeon).", "RPBE single point on a slab in our DFT code, with a search for lower electronic states, 2 runs (84 to 89 atoms): 80 to 140 s each on 16 vCPUs (AMD EPYC, Intel Xeon).", "searches for saddles and their ends with a learned potential, and not DFT (89 atoms): 32 s on one shared H100.", "rev-vdW-DF2 force constants of an adsorbate by finite differences in our DFT code (89 atoms): 670 s on 16 vCPUs (AMD EPYC)."]}